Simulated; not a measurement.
{"material": "amorphous SiO₂/largely crystalline HfO₂ with an oxide layer of 50% La and 50% Mg", "family": "dipole layers between amorphous silica and largely crystalline hafnia", "design": {"dopant": "La", "codopant": "Mg", "share": 50}, "added_cations_1e14_per_cm2": {"La": 3.63, "Mg": 3.63}, "method": "Learned potentials made this structure. NEP89 quenched the two films, and PET-MAD relaxed them, and then, with every mass set to 25 u, melted the middle of the stack at 5000 K, held it at 3200 K for 4.5 ps, cooled it to 1400 K in 9 ps and then to 100 K, and relaxed it. r²SCAN at 500 eV (PAW, Γ point, dipole correction) then relaxed it for up to 12 steps, towards 0.12 eV/Å. Atoms tagged 0 stayed where the potentials put them, and those tagged 2 moved as one body. The undoped stacks' and crystalline oxides' values were calculated beforehand in the DFT code, with the same PAW files. A threshold shift is the vacuum step of a blank, which is the same stack with a layer of HfO₂, less this stack's.", "check_against_measurements": "This method missed its check: for six elements, differences between mean shifts were 0.32 V off, where 0.25 was allowed and predicting no change gives 0.44. That supports a large change's direction, and not its size. The other quantities are unchecked.", "limits": "There is no silicon channel, gate metal or fixed charge, and the layer was put at the interface by hand. The potentials have no explicit long-range electrostatics. PET-MAD's energies favour large dipoles more than r²SCAN's do, so it probably exaggerates differences between layers. The slab's free faces can set its gap. The melt's height is fixed by an assumed volume for each oxide, which the added thickness mostly repeats.", "note": "This is one small glass. Its step scatters from glass to glass by 0.6 to 1.2 V, depending on the layer, so only the mean of many is a prediction. A state's shares are as the DFT code divides it among the atoms, and another division would give other shares.", "zero_of_the_shifts": "The blank only adds HfO₂ to HfO₂, which should shift nothing, yet its vacuum step lies 0.26 ± 0.05 V from that of the stack with no layer, for an unknown cause. So the zero of these shifts is unsure by about that much, and those from the blank were mostly more negative than the measured ones.", "threshold_shift_of_all_cells_V": {"mean": -0.512, "standard_error": 0.077, "cells": 128, "mean_from_the_stack_with_no_layer": -0.247}, "r2SCAN": {"vacuum_step_hafnia_less_silica_eV": -1.138, "slab_gap_eV": 3.935, "highest_filled_state_shares": {"O": 0.95, "Si": 0.0, "Hf": 0.05, "La": 0.0, "Mg": 0.0}, "lowest_empty_state_shares": {"O": 0.48, "Si": 0.0, "Hf": 0.47, "La": 0.04, "Mg": 0.0}, "threshold_shift_V": -0.786, "largest_force_left_eV_per_angstrom": 0.092, "dopants": {"La": {"effective_coordination_number": 5.31, "oxygen_bond_angstrom": 2.453, "share_of_its_oxygens_on_Si": 0.41, "share_of_its_oxygens_on_Hf": 0.59}, "Mg": {"effective_coordination_number": 4.51, "oxygen_bond_angstrom": 2.051, "share_of_its_oxygens_on_Si": 0.76, "share_of_its_oxygens_on_Hf": 0.41}}, "Si_O_Si_bridges": 40, "oxygens_on_one_Si": 16, "O_O_bonds": 0}, "structure_from_the_learned_potentials": {"cell_angstrom": [10.5, 10.5, 29.0], "elements": "O O O O O Si O Si O O O O Si O Si O Si O Si O O O O Si O Si Si Si O Si O O O Si O Si Si O Si Si O O Si O O Si O Si O O O O O O O Si Si O O O O Si O O O O O O Si O O Si O O O O Hf O Hf Hf Hf Hf O O O O O O O Hf O O O O O O Hf O Hf Hf O O O O O O Hf O O O O Hf O Hf O O O Hf O Hf O O O O Hf O O O O O Hf Hf Hf O O Hf Hf O O Hf O Hf Hf Hf La O O Mg Mg Mg La O O O O O O La Mg La O O", "tags": "111010001010100110011111111010010001111111010010001100111010000001000010112111222221212221211121221211112122112121212222221122122212111112112112111111111111111111", "positions_angstrom": [[4.766, 1.988, 10.388], [2.576, 7.374, 9.771], [6.458, 5.313, 11.566], [7.817, 4.798, 8.094], [3.149, 6.162, 12.016], [1.522, 1.25, 6.343], [5.402, 3.393, 7.837], [4.64, 0.647, 6.474], [7.271, 6.303, 14.246], [2.52, 8.545, 5.523], [3.919, 4.876, 9.816], [1.077, 5.396, 6.824], [5.36, 0.648, 9.643], [9.558, 6.74, 8.055], [8.636, 4.002, 6.937], [9.363, 1.027, 9.2], [3.672, 6.348, 10.5], [3.071, 0.876, 6.229], [10.462, 2.067, 8.696], [5.429, 8.262, 14.117], [10.358, 10.215, 13.399], [7.576, 6.914, 9.674], [4.762, 2.594, 13.05], [9.819, 5.477, 11.734], [0.325, 2.186, 12.405], [1.055, 1.104, 16.522], [3.344, 9.884, 11.29], [1.106, 8.886, 6.24], [9.138, 4.754, 12.986], [4.436, 5.568, 5.842], [0.708, 10.421, 5.78], [0.676, 2.842, 9.908], [4.964, 9.688, 5.84], [10.241, 6.297, 6.635], [1.336, 2.779, 5.737], [9.672, 1.055, 12.807], [6.542, 6.74, 10.909], [6.945, 0.43, 9.704], [3.906, 2.15, 11.783], [8.216, 1.175, 10.33], [5.057, 7.195, 10.465], [9.277, 5.059, 10.256], [2.011, 4.146, 6.37], [7.907, 2.572, 10.959], [1.316, 8.785, 7.867], [4.153, 4.334, 8.321], [2.677, 3.177, 11.649], [5.995, 3.208, 6.312], [0.04, 7.7, 5.857], [4.352, 5.691, 7.462], [2.622, 1.488, 16.301], [10.026, 7.111, 11.716], [7.597, 3.036, 6.207], [9.241, 5.176, 5.968], [2.48, 9.946, 9.872], [1.1, 3.234, 11.397], [6.926, 7.788, 13.734], [9.753, 3.099, 7.678], [8.87, 0.225, 11.557], [5.626, 4.54, 5.448], [3.855, 8.33, 7.762], [4.02, 8.399, 6.132], [4.667, 7.1, 5.396], [5.421, 1.825, 5.708], [1.115, 1.322, 7.888], [4.828, 9.919, 10.586], [2.792, 3.655, 7.723], [5.012, 0.698, 8.058], [2.661, 8.774, 8.784], [3.067, 4.83, 5.328], [7.098, 7.846, 12.052], [8.626, 5.834, 9.023], [3.148, 0.75, 12.104], [5.809, 0.862, 19.946], [2.336, 2.068, 23.671], [9.859, 7.308, 16.228], [2.719, 5.267, 18.432], [3.787, 3.985, 17.32], [7.586, 8.465, 23.244], [2.334, 5.879, 22.149], [0.585, 8.466, 23.247], [0.586, 3.215, 23.246], [7.586, 6.992, 21.856], [8.104, 0.56, 17.522], [0.585, 9.717, 21.662], [1.059, 5.858, 17.519], [0.586, 1.744, 21.856], [5.836, 7.32, 23.67], [0.586, 4.467, 21.664], [6.929, 5.256, 15.87], [9.333, 9.759, 23.617], [8.683, 1.899, 13.718], [2.47, 6.402, 20.101], [9.72, 0.766, 20.084], [9.334, 2.068, 23.67], [0.701, 1.198, 18.131], [4.086, 8.465, 23.247], [7.584, 1.743, 21.856], [6.243, 6.962, 18.522], [5.835, 5.879, 22.148], [9.201, 5.783, 19.953], [2.133, 1.014, 20.121], [6.042, 5.544, 19.924], [8.201, 8.76, 14.072], [2.335, 7.319, 23.672], [0.049, 8.282, 19.099], [5.834, 0.63, 22.146], [9.335, 7.318, 23.672], [7.773, 5.636, 17.845], [8.386, 3.835, 15.751], [4.083, 4.465, 21.665], [9.514, 6.926, 18.266], [7.585, 9.716, 21.66], [0.721, 10.026, 19.465], [4.083, 9.715, 21.663], [0.762, 10.032, 16.153], [2.333, 9.76, 23.62], [2.334, 0.63, 22.147], [0.586, 6.993, 21.857], [9.335, 0.63, 22.145], [5.835, 2.069, 23.671], [5.834, 4.511, 23.622], [7.865, 8.219, 18.44], [2.156, 3.552, 19.326], [7.585, 3.215, 23.247], [4.085, 1.743, 21.857], [2.629, 9.348, 18.854], [4.085, 6.992, 21.86], [7.583, 4.466, 21.663], [2.332, 4.51, 23.623], [6.81, 10.136, 18.749], [9.336, 5.88, 22.147], [7.717, 4.376, 19.538], [1.162, 4.465, 14.787], [9.492, 3.299, 18.884], [1.137, 6.254, 15.486], [3.645, 8.104, 19.933], [9.335, 4.508, 23.62], [5.588, 8.513, 19.635], [10.072, 8.937, 14.963], [5.836, 9.761, 23.62], [0.587, 2.53, 19.868], [8.661, 2.401, 17.236], [4.085, 3.215, 23.248], [4.239, 8.577, 16.331], [5.942, 6.987, 16.546], [6.99, 3.105, 18.172], [1.474, 7.346, 12.044], [9.908, 3.448, 14.428], [8.93, 8.748, 12.056], [3.986, 1.754, 18.653], [0.815, 4.804, 11.695], [0.73, 7.656, 14.033], [2.918, 8.719, 12.286], [5.564, 4.19, 15.064], [3.028, 6.825, 15.198], [10.422, 2.099, 15.92], [6.998, 3.555, 12.843], [3.87, 7.338, 13.378], [3.441, 3.438, 15.043], [5.311, 10.292, 17.477], [4.062, 6.981, 18.238]]}, "structure_after_r2SCAN": {"cell_angstrom": [10.5, 10.5, 29.0], "elements": "O O O O O Si O Si O O O O Si O Si O Si O Si O O O O Si O Si Si Si O Si O O O Si O Si Si O Si Si O O Si O O Si O Si O O O O O O O Si Si O O O O Si O O O O O O Si O O Si O O O O Hf O Hf Hf Hf Hf O O O O O O O Hf O O O O O O Hf O Hf Hf O O O O O O Hf O O O O Hf O Hf O O O Hf O Hf O O O O Hf O O O O O Hf Hf Hf O O Hf Hf O O Hf O Hf Hf Hf La O O Mg Mg Mg La O O O O O O La Mg La O O", "tags": "111010001010100110011111111010010001111111010010001100111010000001000010112111222221212221211121221211112122112121212222221122122212111112112112111111111111111111", "positions_angstrom": [[4.928, 2.003, 10.379], [2.648, 7.384, 9.801], [6.543, 5.405, 11.668], [7.817, 4.798, 8.094], [3.316, 6.196, 12.054], [1.522, 1.25, 6.343], [5.402, 3.393, 7.837], [4.64, 0.647, 6.474], [7.6, 6.338, 14.227], [2.52, 8.545, 5.523], [3.997, 4.915, 9.811], [1.077, 5.396, 6.824], [5.448, 0.65, 9.615], [9.558, 6.74, 8.055], [8.636, 4.002, 6.937], [9.414, 0.987, 9.196], [3.784, 6.379, 10.518], [3.071, 0.876, 6.229], [10.462, 2.067, 8.696], [5.725, 8.295, 14.116], [10.597, 10.254, 13.293], [7.603, 6.925, 9.662], [4.89, 2.716, 13.007], [9.99, 5.519, 11.677], [0.503, 2.248, 12.369], [1.508, 1.205, 16.457], [3.446, 9.924, 11.262], [1.106, 8.886, 6.24], [9.376, 4.758, 12.94], [4.436, 5.568, 5.842], [0.708, 10.421, 5.78], [0.691, 2.868, 9.87], [4.964, 9.688, 5.84], [10.241, 6.297, 6.635], [1.336, 2.779, 5.737], [9.863, 1.107, 12.789], [6.646, 6.802, 10.953], [7.029, 0.412, 9.691], [4.051, 2.199, 11.752], [8.284, 1.169, 10.336], [5.158, 7.248, 10.499], [9.334, 5.1, 10.248], [2.011, 4.146, 6.37], [7.985, 2.584, 10.926], [1.316, 8.785, 7.867], [4.153, 4.334, 8.321], [2.814, 3.179, 11.478], [5.995, 3.208, 6.312], [0.04, 7.7, 5.857], [4.352, 5.691, 7.462], [3.068, 1.605, 16.217], [10.204, 7.147, 11.697], [7.597, 3.036, 6.207], [9.241, 5.176, 5.968], [2.515, 9.953, 9.88], [1.236, 3.275, 11.31], [7.227, 7.822, 13.734], [9.753, 3.099, 7.678], [8.978, 0.288, 11.583], [5.626, 4.54, 5.448], [3.855, 8.33, 7.762], [4.02, 8.399, 6.132], [4.667, 7.1, 5.396], [5.421, 1.825, 5.708], [1.115, 1.322, 7.888], [4.901, 9.918, 10.525], [2.792, 3.655, 7.723], [5.012, 0.698, 8.058], [2.661, 8.774, 8.784], [3.067, 4.83, 5.328], [7.31, 7.9, 12.047], [8.626, 5.834, 9.023], [3.329, 0.787, 12.102], [6.371, 1.043, 19.926], [2.926, 2.261, 23.661], [10.283, 7.442, 16.218], [3.224, 5.456, 18.418], [4.283, 4.164, 17.312], [8.176, 8.659, 23.234], [2.924, 6.073, 22.139], [1.175, 8.66, 23.237], [1.176, 3.408, 23.236], [8.176, 7.186, 21.846], [8.599, 0.726, 17.501], [1.175, 9.91, 21.652], [1.554, 6.027, 17.515], [1.176, 1.937, 21.846], [6.426, 7.514, 23.66], [1.176, 4.66, 21.654], [7.362, 5.324, 15.889], [9.923, 9.953, 23.607], [8.932, 1.946, 13.761], [3.036, 6.577, 20.099], [10.293, 0.96, 20.082], [9.924, 2.261, 23.66], [1.239, 1.315, 18.085], [4.676, 8.659, 23.237], [8.174, 1.936, 21.846], [6.781, 7.128, 18.497], [6.424, 6.072, 22.138], [9.777, 5.952, 19.941], [2.704, 1.208, 20.098], [6.622, 5.742, 19.933], [8.507, 8.79, 14.068], [2.925, 7.512, 23.662], [0.562, 8.489, 19.038], [6.424, 0.823, 22.136], [9.925, 7.512, 23.662], [8.299, 5.8, 17.837], [8.88, 3.993, 15.765], [4.673, 4.658, 21.655], [10.038, 7.095, 18.258], [8.175, 9.91, 21.65], [1.285, 10.199, 19.461], [4.673, 9.909, 21.653], [1.167, 10.158, 16.029], [2.923, 9.954, 23.61], [2.924, 0.824, 22.137], [1.175, 7.187, 21.847], [9.925, 0.824, 22.135], [6.425, 2.263, 23.661], [6.424, 4.704, 23.612], [8.391, 8.391, 18.414], [2.696, 3.75, 19.328], [8.175, 3.408, 23.237], [4.675, 1.936, 21.847], [3.175, 9.5, 18.868], [4.675, 7.185, 21.85], [8.173, 4.66, 21.653], [2.922, 4.703, 23.613], [7.333, 10.285, 18.726], [9.925, 6.073, 22.137], [8.286, 4.557, 19.528], [1.524, 4.596, 14.729], [10.042, 3.458, 18.855], [1.504, 6.366, 15.466], [4.216, 8.278, 19.942], [9.924, 4.702, 23.61], [6.147, 8.68, 19.633], [10.425, 9.032, 14.912], [6.426, 9.954, 23.609], [1.142, 2.704, 19.847], [9.174, 2.562, 17.226], [4.675, 3.408, 23.238], [4.683, 8.692, 16.323], [6.427, 7.082, 16.532], [7.511, 3.3, 18.167], [1.654, 7.367, 12.033], [10.268, 3.528, 14.365], [9.159, 8.813, 12.055], [4.543, 1.93, 18.649], [0.987, 4.858, 11.562], [1.055, 7.728, 13.988], [3.081, 8.759, 12.271], [6.04, 4.184, 15.077], [3.392, 6.932, 15.216], [10.878, 2.219, 15.878], [7.212, 3.605, 12.851], [4.105, 7.439, 13.351], [3.822, 3.587, 15.048], [5.81, 10.414, 17.474], [4.604, 7.142, 18.249]]}, "run_times": ["melt and quench of 2 cells with the learned potential PET-MAD, 64 runs (162 atoms): 2,331 to 4,431 s each on 4 vCPUs (AMD EPYC, Intel Xeon).", "r²SCAN relaxation, 128 runs (162 atoms): 132 to 919 s each on 16 vCPUs (AMD EPYC, Intel Xeon).", "HSE06 single point, 4 runs (162 atoms): 407 to 680 s each on 16 vCPUs (AMD EPYC, Intel Xeon)."]}